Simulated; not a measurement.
{"formula": "Ni3RhS6", "space_group": "R3", "property": "orbital make-up of the electronic states", "method": {"name": "r²SCAN, with Löwdin's projections of the states", "program": "our DFT code", "known_error": "In our tests on 61 crystals, our DFT code and VASP agreed within 0.05 eV on a centre and 1 point on a share nine times in ten, but another choice of orbitals often changes a share by 10 to 60% of itself, and typically moves a centre by 0.1 eV, or by 0.3 for an early metal's d and 0.7 for a metal's p."}, "notes": ["Our DFT code projects the states on free atoms' orbitals, made orthogonal by Löwdin's method, and our own script averages over energy, so counts and shares are approximate.", "A shell's centre is the mean energy of the middle 80% of its filled states, over all its element's atoms, and its marks are the means around their 10% and 90% points. Its count includes its share of the bonds, so a formally empty shell has one too.", "Energies are from the Fermi level, and states are counted down to −12 eV, or −17 for S 3p. A shell may have gaps between its marks, so its centre is a mean and needn't be a level. Weight in a distant band can pull a mark far out, and the centre too.", "Densities of states are of both spins, and are converged to about 5%, except beside narrow peaks and in dips. Those at the Fermi level are averaged over about 0.1 eV, so beside a steep edge they take in its tail.", "The rest of the states lies in shells that aren't named, such as most elements' outer s, or in no orbital, as between the atoms. Most metals' empty p shells aren't projected on, so their neighbours' counts and shares take in part of that weight.", "The remaining notes are on the crystal's structure and ground state.", "Without a U, r²SCAN can turn an insulating sulfide or selenide with moments into a metal, as r²SCAN did GaV₄S₈ in our tests, though most such metals had no gap in HSE06 either.", "r²SCAN can give a metal moments that are too large, or that the real one lacks, and can choose the wrong order."], "caution": "The crystal's structure or ground state is in some doubt; see the notes after the results.", "structure": {"cell": {"a": 5.859, "c": 15.548}, "sites": [["Ni", "3a", 0, 0, 0], ["Ni", "3a", 0, 0, 0.198], ["Ni", "3a", 0, 0, 0.5], ["Rh", "3a", 0, 0, 0.6977], ["S", "9b", 0.0043, 0.6962, 0.5972], ["S", "9b", 0.0062, 0.3049, 0.0992]], "relaxed_in": "r²SCAN", "starting_structure": "a calculated one from the Alexandria database"}, "values": {"filled_shells": {"Ni 3d": {"electrons_per_atom": 8.5, "centre_eV": -3.0, "lower_mark_eV": -5.2, "upper_mark_eV": -1.6}, "Rh 4d": {"electrons_per_atom": 7.8, "centre_eV": -3.35, "lower_mark_eV": -6.1, "upper_mark_eV": -1.3}, "S 3p": {"electrons_per_atom": 4.5, "centre_eV": -4.07, "lower_mark_eV": -6.7, "upper_mark_eV": -1.1}}, "states_at_the_fermi_level_per_eV_per_atom": 0.24, "mean_states_per_eV_per_atom_in_ranges_from_the_fermi_level": {"−1.5 to 0 eV": 0.49, "−0.3 to 0 eV": 0.28, "0 to 0.3 eV": 0.54, "0 to 1.5 eV": 0.51}, "shares_at_the_fermi_level_percent": {"S 3p": 55, "Ni 3d": 32, "Rh 4d": 8, "the rest": 5}, "states_at_the_fermi_level_per_eV_per_atom_of_its_element": {"Ni 3d": 0.26, "Rh 4d": 0.18, "S 3p": 0.22}}, "ground_state": {"method": "r²SCAN", "program": "our DFT code", "energy_above_hull_meV_per_atom": 76, "magnetic_order": "ferromagnetic", "kind_of_order_is_decided_in_this_method": false}, "notes_on_the_results": {"notes": ["Within 1.5 eV of the Fermi level the density of states, per eV and atom and averaged over about 0.1 eV, is highest (0.95) at the lower end of that range. Within 1.5 eV of the Fermi level it is lowest (0.22) at −0.05 eV.", "The remaining notes are on the crystal's structure and ground state.", "The magnetic order is undecided, since the lowest states are too close to rank with confidence.", "The Ni ions lie on a symmetry axis and, by a rough count from the net moment, may have their d level partly filled. Uniform strains that split it led to no clearly lower state, but no run started from a Jahn–Teller distortion that alternates from ion to ion. So r²SCAN could have missed a gap that needs such a distortion, or an order of the orbitals or charges."]}, "run_times": {"this_property": ["Our DFT code, r²SCAN single point with density of states (10 atoms, 8×8×8 k-mesh, 14×14×14 k-mesh for the density of states, spin-polarised): 3.7 min on 16 vCPUs (Intel Xeon)."]}}